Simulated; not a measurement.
{"material": "amorphous Si₉₀N₁₀ at 2.432 g/cm³", "nominal_atomic_percent": {"N": 10.0, "Si": 90.0}, "how_its_cells_were_made": "Learned potentials (NEPs) cooled 6 melts of about 100 atoms (starting temperature 2500 to 2800 K) at 4.7 to 20 K/ps, at the stated density. Of several coolings of each, the amorphous one of lowest energy was annealed by the learned potential PET-MAD. The amorphous ones were 4 from NEP89 and 2 from the NEP fitted to PBEsol. VASP, in r²SCAN+rVV10 without spin, then relaxed each glass's atoms at 0 K. Springs hindered gas molecules from forming while it was hot. The density is an input. So fast a quench leaves far more dangling bonds than a real film has, and the composition may really crystallise or unmix.", "cell": "Number 6 of 6. One cell's values scatter about the glass's.", "atoms_in_the_cell": {"N": 10, "Si": 90}, "structure": {"method": "A learned potential's quench, last relaxed in r²SCAN+rVV10 by our DFT code.", "cubic_cell_side_angstrom": 12.213, "positions_angstrom": {"N": [[4.81, 6.38, 3.65], [8.12, 9.87, 11.69], [1.65, 0.19, 2.74], [7.22, 6.33, 5.07], [1.51, 10.0, 1.12], [3.93, 10.67, 2.26], [5.15, 7.95, 6.03], [1.26, 2.64, 9.71], [3.44, 11.2, 11.82], [11.01, 0.88, 8.89]], "Si": [[10.66, 4.0, 10.01], [10.52, 6.04, 1.03], [4.53, 7.84, 0.61], [6.92, 3.53, 3.12], [6.6, 10.77, 11.86], [0.47, 10.83, 6.32], [8.75, 6.84, 2.31], [8.72, 0.55, 2.24], [2.16, 10.75, 2.53], [11.02, 1.9, 4.54], [0.36, 2.74, 0.88], [7.11, 0.68, 0.51], [0.02, 0.44, 11.9], [5.51, 6.41, 5.25], [6.99, 3.94, 7.75], [8.17, 7.18, 6.28], [5.54, 10.26, 9.76], [0.77, 5.09, 6.72], [10.27, 7.7, 5.37], [10.79, 11.85, 1.67], [3.44, 8.15, 6.51], [3.84, 2.52, 3.06], [0.59, 3.75, 10.93], [6.82, 6.89, 9.99], [6.8, 6.89, 0.95], [2.64, 0.82, 4.04], [11.31, 8.82, 7.17], [10.69, 11.84, 7.52], [3.97, 7.83, 3.08], [0.62, 1.01, 9.63], [2.21, 4.0, 2.14], [5.81, 0.72, 5.51], [3.55, 5.22, 0.57], [0.82, 9.74, 4.22], [4.86, 9.93, 3.57], [0.12, 8.94, 1.1], [1.6, 5.84, 11.52], [5.36, 2.91, 4.8], [4.03, 11.45, 5.19], [9.23, 0.74, 6.0], [11.11, 9.85, 2.81], [0.14, 1.06, 2.63], [7.12, 10.38, 8.0], [10.65, 2.57, 8.19], [0.51, 6.67, 1.25], [7.12, 0.45, 7.42], [7.22, 9.91, 4.15], [8.02, 8.13, 11.54], [12.05, 6.77, 8.13], [8.02, 5.99, 8.25], [4.6, 2.09, 10.19], [2.8, 2.87, 8.87], [8.2, 1.69, 10.91], [3.33, 7.0, 8.56], [8.12, 5.37, 3.95], [9.9, 4.19, 4.95], [5.03, 4.48, 6.48], [9.51, 9.99, 8.4], [2.21, 11.61, 8.82], [10.18, 0.46, 10.54], [5.66, 2.32, 1.47], [2.09, 7.72, 4.49], [6.97, 5.11, 11.56], [9.53, 10.43, 10.75], [1.41, 7.4, 9.74], [5.1, 3.68, 11.87], [3.23, 1.14, 7.38], [0.98, 9.7, 9.93], [1.16, 5.82, 3.32], [7.77, 12.14, 4.31], [4.48, 10.25, 0.66], [10.15, 6.06, 9.21], [5.36, 5.41, 2.34], [12.18, 2.84, 6.43], [4.78, 7.95, 10.2], [2.77, 10.39, 6.88], [6.68, 2.02, 9.11], [10.12, 7.17, 11.23], [3.96, 11.94, 10.31], [8.88, 3.0, 6.69], [3.03, 4.84, 7.67], [11.34, 9.14, 11.24], [1.72, 10.83, 11.84], [10.39, 3.71, 1.18], [6.62, 8.94, 6.23], [11.62, 5.75, 4.86], [9.26, 2.75, 2.95], [9.21, 8.75, 3.53], [8.94, 3.75, 11.56], [1.39, 1.06, 5.98]]}}, "density": {"method": "It's an input.", "g_per_cm3": 2.43}, "pressure": {"method": "The static pressure at that density, in r²SCAN+rVV10 by our DFT code.", "known_error": "It was within 1.5 GPa of VASP's in 19 films. It depends on the quench, and isn't a prediction of a deposited film's stress.", "gpa": 0.3}, "thermal_conductivity": {"method": "Calculated by the harmonic theory of Allen and Feldman, in r²SCAN+rVV10 without spin, by our plane-wave PAW DFT code. That relaxed the cell's atoms again at its volume, to 0.003 eV/Å, and found its force constants by perturbation theory, at 500 eV and the k-point (¼, ¼, ¼). They were interpolated to 4×4×4 wavevectors. The long-ranged forces of the Born charges are left out in this cell, where the filled and empty levels at that k-point, which may be a defect's, lie within 0.5 eV, and the levels there are smeared by 0.05 eV. A mode's diffusivity sums its couplings to the others by the heat flux, and we gave that sum's delta function a Gaussian's standard deviation of 1.1 meV, which is four spacings of the lower half of the modes. The modes have Bose–Einstein statistics, and the structure is frozen at every temperature. Anharmonicity, the long free paths of sound waves, any electrons' heat and a film's interfaces are left out.", "known_error": "It failed its check, and can read far too low. For 17 films of silicon nitride, silicon and carbon at room temperature, it gave a median 0.7 of the measured value, and 0.4 to 1.0 for eight in ten. It told them apart no better than one constant does. Hydrogenated silicon came out at a third of the measured value, and a bulk diamond-like carbon at under a tenth. Three carbon films read 0.8 to 1.5 at room temperature, and 0.4 to 0.9 at 100 K.", "cautions": ["Some of these results are doubtful; see the notes after them."], "at_300_k_w_per_m_k": 0.769, "along_x_y_and_z_at_300_k_w_per_m_k": [0.809, 0.773, 0.726], "by_temperature_w_per_m_k": {"100 K": 0.457, "150 K": 0.604, "200 K": 0.688, "250 K": 0.738, "300 K": 0.769, "400 K": 0.804, "500 K": 0.821, "600 K": 0.831}, "notes_on_the_results": {"cautions": ["In this cell, halving or doubling the Gaussian changes the value at 100 K by 16%."]}}, "run_times": ["r²SCAN+rVV10 relaxation, perturbation theory and Allen–Feldman sums in our DFT code (100 atoms): 742 s on 16 vCPUs (AMD EPYC)."]}